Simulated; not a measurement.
{"formula": "Mg2Sn", "space_group": "Fm-3m", "property": "the elastic constants, and the bulk, shear and Young's moduli", "method": {"name": "small strains, starting from the crystal as relaxed in PBEsol", "program": "our DFT code", "run_in": "PBEsol", "as_run": ["Our DFT code strained the relaxed crystal, in PBEsol."], "in_general": "The cell is strained slightly along each independent direction, its atoms are relaxed, and the elastic constants are read from the stresses, in the ground state's own method and magnetic order. The moduli are Hill's means for a dense polycrystal at 0 K. They say how a perfect crystal gives at first, and nothing of when it yields or breaks. Our DFT code, VASP or ABINIT gives the forces and stresses, and our own scripts fit the constants to them. Outside our DFT code they also relax the atoms, and they correct VASP's stress for its cutoff."}, "notes": ["Our DFT code strained the relaxed crystal, in PBEsol."], "structure": {"cell": {"a": 6.746}, "sites": [["Mg", "8c", 0.25, 0.25, 0.25], ["Sn", "4a", 0, 0, 0]], "relaxed_in": "PBEsol", "starting_structure": "a measured one from the Crystallography Open Database"}, "values": {"bulk_modulus_in_GPa": 44, "shear_modulus_in_GPa": 30, "Young's_modulus_in_GPa": 73}, "notes_on_the_results": {"notes": ["Elastic constants in GPa (atoms relaxed under strains of about 2%): C₁₁ = 77.7, C₁₂ = 26.9, C₄₄ = 33.4.", "A polycrystal, by Hill's mean: bulk modulus 43.8 GPa, shear modulus 29.9 GPa, Young's modulus 73.1 GPa, Poisson's ratio 0.22."]}, "run_times": {"this_calculation": ["Our DFT code, PBEsol relaxation in a fixed cell for the elastic constants, 2 runs (3 atoms, 16×16×16 k-mesh): 5 s (2 steps) and 9 s (3 steps) on 16 vCPUs (AMD EPYC)."]}}